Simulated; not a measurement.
{"formula": "MgPdZn2Ga", "space_group": "Cmcm", "property": "relaxed structure and formation energy", "method": {"name": "r²SCAN", "program": "dft", "known_error": "On alloys and other crystals with few anions or none in our tests, it missed measured formation enthalpies by 0.05 eV per atom and volumes by 1.5% on average. Its competing phases and elements may have used any of our builds. Put on one zero, their energies agreed within 0.13 meV per atom in nine of ten, but about one magnetic run in fifty ended in another state."}, "notes": ["A learned potential took the relaxation's first steps, and DFT finished it. No distortion of lower symmetry was looked for, except any that an order of spins or orbitals brings, so the crystal may be unstable against one.", "The hull is built from a list of measured and predicted phases of these elements, in the same method. Most of those were relaxed by a learned potential and then loosely by DFT, which in a few left the potential's cell as it was.", "In our tests the cohesive energies of 22 transition metals missed by 0.4 eV per atom on average, and a compound carries its elements' errors in proportion.", "The states at the Fermi level are averaged over about 0.1 eV.", "Our list of phases has no other structure of this formula, so none was compared."], "structure": {"cell": {"a": 4.295, "b": 9.413, "c": 7.922}, "sites": [["Mg", "4c", 0, 0.4439, 0.25], ["Pd", "4c", 0, 0.1566, 0.25], ["Zn", "8f", 0, 0.2844, 0.5762], ["Ga", "4a", 0, 0, 0]], "relaxed_in": "r²SCAN", "before_relaxation": {"source": "a calculated one from the Alexandria database", "space_group": "Cmcm", "cell": {"a": 4.337, "b": 9.554, "c": 8.011}, "sites": [["Mg", "4c", 0, 0.4427, 0.25], ["Pd", "4c", 0, 0.1565, 0.25], ["Zn", "8f", 0, 0.2836, 0.5773], ["Ga", "4a", 0, 0, 0]]}}, "values": {"formation_energy_eV_per_atom": -0.365, "energy_above_hull_meV_per_atom": 32, "cohesive_energy_eV_per_atom": 2.68, "band_gap_eV": 0.0, "states_at_fermi_level_per_eV_per_atom": 0.23, "unenhanced_sommerfeld_coefficient_mJ_per_K2_per_mol_of_atoms": 0.54, "density_g_per_cm3": 6.87, "volume_Å3_per_atom": 16.01, "magnetic_order": "none", "dimensions_of_bonding": 3, "is_polar": false, "nearest_neighbours_Å": {"Pd–Ga": 2.47, "Zn–Zn": 2.55, "Mg–Pd": 2.7}, "neighbours": {"Mg": "3 Pd (1 at 2.70 and 2 at 2.94 Å), 8 Zn (2 at 2.90, 2 at 2.99 and 4 at 3.34 Å) and 4 Ga at 2.97 Å", "Pd": "2 Ga at 2.47 Å, 6 Zn (4 at 2.61 and 2 at 2.85 Å) and 3 Mg (1 at 2.70 and 2 at 2.94 Å)", "Zn": "3 Zn (2 at 2.55 and 1 at 2.75 Å), 3 Pd (2 at 2.61 and 1 at 2.85 Å), 3 Ga (1 at 2.74 and 2 at 3.02 Å) and 4 Mg (1 at 2.90, 1 at 2.99 and 2 at 3.34 Å)", "Ga": "2 Pd at 2.47 Å (180° apart), 6 Zn (2 at 2.74 and 4 at 3.02 Å) and 4 Mg at 2.97 Å"}, "shortest_distances_of_other_pairs_Å": {"Ga–Ga": 3.96}, "lowest_mixture_of_other_formulas": [{"formula": "MgPdGa2", "space_group": "Cmcm", "share_of_atoms": 0.329, "formation_energy_eV_per_atom": -0.476, "structure_is_from": "OQMD"}, {"formula": "Pd2Zn11", "space_group": "I-43m", "share_of_atoms": 0.306, "formation_energy_eV_per_atom": -0.261, "structure_is_by_analogy": true}, {"formula": "Mg2PdZn3", "space_group": "R-3m", "share_of_atoms": 0.282, "formation_energy_eV_per_atom": -0.409, "structure_is_from": "Alexandria"}, {"formula": "Mg2Pd2Ga3", "space_group": "C2/m", "share_of_atoms": 0.082, "formation_energy_eV_per_atom": -0.54, "structure_is_from": "Alexandria"}], "energy_above_that_mixture_meV_per_atom": 32}, "notes_on_the_results": {"notes": ["The formation energy is relative to hcp Mg, fcc Pd (ferromagnetic in r²SCAN, unlike the real metal; the moments lower that metal by about 10 meV per Pd atom), hcp Zn and α-Ga.", "No lower state came from starting with parallel or opposed spins."]}, "run_times": {"relaxation_and_ground_state": ["The learned potential PET-MAD, first guess at the structure, which DFT may not use (10 atoms): 14 s on 4 vCPUs (AMD EPYC).", "r²SCAN single point, 8 runs (10 atoms): from 12 s (256 k-points, light settings) to 27 s (640 k-points) on 4 vCPUs (AMD EPYC), summing to 2.6 min.", "r²SCAN single point, 4 runs (20 atoms, spin-polarised, light settings): from 10 s (120 k-points) to 16 s (128 k-points) on 16 vCPUs (AMD EPYC), summing to 53 s.", "r²SCAN relaxation, 2 runs (10 atoms, 6 steps): 12 s (240 k-points) and 20 s (640 k-points) on 16 vCPUs (AMD EPYC).", "r²SCAN single point with band energies (10 atoms, 320 k-points, bands at 262 k-points): 16 s on 16 vCPUs (AMD EPYC).", "Together these used 38 vCPU-minutes."]}}